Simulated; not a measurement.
{"formula": "PrCoSi", "space_group": "P4/nmm", "property": "magnetic ground state among collinear orders", "method": {"name": "r²SCAN", "program": "our DFT code", "known_error": "On metals of V to Ni other than oxides and halides in our tests, it told rightly whether a magnet has a net moment or is an antiferromagnet in 82 of 96, made strong magnets' net moments 14% too large on average, and gave moments to 13 of 22 that have no magnetic order. Its competing phases and elements may have used one too. Put on one zero, their energies agreed within 0.13 meV per atom in nine of ten, but about one magnetic run in fifty ended in another state."}, "notes": ["The moments are spins alone, and a site's is that within a sphere whose radius is about 0.4 of its atom's shortest bond.", "Pr is calculated as trivalent, with its 4f electrons held in the core, so their moment and levels are left out. Its PAW file is pslibrary's, regenerated with an added f projector that was set by agreement with VASP.", "r²SCAN can give a metal moments that are too large, or that the real one lacks, and can choose the wrong order."], "caution": "Some of these results are doubtful; see the notes after them.", "structure": {"origin_choice": 2, "cell": {"a": 4.035, "c": 7.185}, "sites": [["Pr", "2c", 0.25, 0.25, 0.3088], ["Co", "2a", 0.75, 0.25, 0], ["Si", "2c", 0.25, 0.25, 0.838]], "relaxed_in": "r²SCAN", "starting_structure": "a calculated one from the Materials Project"}, "values": {"magnetic_order_without_4f_moments": "antiferromagnetic", "kind_of_order_is_decided_in_this_method": true, "net_moment_without_4f_moments_μB_per_formula_unit": 0.0, "site_moments_without_4f_moments_μB": {"Co": [0.85, -0.85]}, "list_of_orders": [{"order": "the ground state's order (spins opposed in half of the Co–Co pairs at 2.85 Å, all at 4.04 Å and none at 7.16 Å)", "energy_meV_per_magnetic_atom": -1.7}, {"order": "parallel spins (0.6 μB on Co)", "energy_meV_per_magnetic_atom": 0}, {"order": "spins opposed in none of the Co–Co pairs at 2.85 Å, none at 4.04 Å and all at 7.16 Å (0.6 μB on Co)", "energy_meV_per_magnetic_atom": 0.7}, {"order": "spins opposed in half of the Co–Co pairs at 2.85 Å, all at 4.04 Å and all at 7.16 Å", "energy_meV_per_magnetic_atom": 1.1}, {"order": "spins opposed in all of the Co–Co pairs at 2.85 Å, none at 4.04 Å and none at 7.16 Å (0.6 μB on Co)", "energy_meV_per_magnetic_atom": 69}]}, "ground_state": {"method": "r²SCAN", "program": "our DFT code", "energy_above_hull_meV_per_atom": 0}, "notes_on_the_results": {"notes": ["By their coarse meshes of k-points, the list's energies can be several meV off.", "Learned potentials relaxed some other structures of this formula and put them higher, and DFT didn't calculate them, so one may still be lower.", "Spins are opposed in half of the Co–Co pairs at 2.85 Å and in all at 4.03 Å. The spins form alternating (110) layers, 2.9 Å apart.", "This is the lowest state found from ten collinear starts. The list's distances and energies, per Co, are from rougher runs with fewer k-points, on the structure relaxed from parallel spins. With the two compared states relaxed and with the full k-points, this state lies 9.2 meV per Co below parallel spins. The list leaves out further states, from +15.1 up.", "In its magnetic order, a distortion strains the crystal by up to 0.9%, which is averaged out in the structure that is given."]}}